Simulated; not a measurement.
{"series": "Ru(cyclo[C(C(CH3)2)CHCHC(CH3)CHCH])(chd)* (chd is 1,3-cyclohexadiene, C6H8), on the clean faces of conductors", "what_changes": "the face", "about": "These values are gathered from the members' own records, and the series may have further members that aren't given here. A pair of members is compared in the methods that have both. The methods disagree on it if two put it in opposite orders, each by more than any stated margin, and it's otherwise too close to tell if one is within that margin. Signs are counted likewise. A percentage is null where the mean size is within the margin. Agreement between methods doesn't show that they're right.", "quantities": [{"quantity": "the energy of Ru(solid) + 16 CH4(g) → Ru(cyclo[C(C(CH3)2)CHCHC(CH3)CHCH])(chd)* + 21.5 H2(g), in eV", "methods_and_checks": ["Plane-wave PAW DFT. rev-vdW-DF2 made the structures and vibrations, from starts that learned potentials proposed, and r²SCAN+rVV10, optB88-vdW and RPBE are single points on those structures. optB88-vdW is close kin to rev-vdW-DF2, so their agreement shows little, and RPBE has no dispersion, so it binds large fragments too weakly. A star marks what is adsorbed. Each fragment is alone in its cell on a clean face, where a film that grows is crowded and rough. Energies are electronic, with no zero-point energy unless they say so. Against 9 binding energies of H, O and small molecules on Ru, Rh and Ir, derived from measurements, the mean absolute error was 0.33 eV (29% of the mean size) in rev-vdW-DF2, 0.49 (43%) in r²SCAN+rVV10, 0.33 (29%) in optB88-vdW and 0.29 (25%) in RPBE. In rev-vdW-DF2, all of them were too strong. RPBE's error is mostly that of NH₃ and two alkanes, which it binds too weakly or not at all. In rev-vdW-DF2, 7 differences between them of over 0.2 eV (0.61 on average) were 25% off, and 100% had the right sign. So rev-vdW-DF2 missed our pass mark (0.2 eV and 25%, with differences under 50% off and 85% right in sign). Trends between faces are barely tested. No measured case had a halogen, a precursor or a large ligand, or was on Mo or a compound. In all 26 whole reactions that were checked against tabulated enthalpies (of metal halides, carbonyls and RuO₄), all four methods put the way from the gaseous precursor to the film too far uphill, by a mean 1.6 to 1.9 eV a molecule (47% to 57% of the mean size). Their spread doesn't show this error, and how it's shared among the steps is unknown."], "members": [{"member": "Ru(0001)", "note": "It has a ring that lies on the slab, and holds its Ru by only one carbon, so it's well on the way to splitting. In DFT 1 of its 6 starts didn't stay whole, and the lowest of those became Ru(chd)* + cyclo[C(C(CH3)2)CHCHC(CH3)CHCH]*, so this minimum may be a high and short-lived one, whose energy is no guide to how strongly the face binds it.", "rev-vdW-DF2": 12.14, "r²SCAN+rVV10": 13.44, "optB88-vdW": 12.32, "RPBE": 18.62}, {"member": "Ru(10-11)", "note": "It has a ring that lies on the slab, and holds its Ru by only one carbon, so it's well on the way to splitting.", "rev-vdW-DF2": 10.97, "r²SCAN+rVV10": 12.22, "optB88-vdW": 11.09, "RPBE": 17.37}], "agreement": {"margin": 0.05, "all methods but RPBE": {"on_each_member's_sign": {"agree": 2, "disagree": 0}, "on_each_pair's_order": {"agree": 1, "disagree": 0}}, "all methods": {"on_each_member's_sign": {"agree": 2, "disagree": 0}, "on_each_pair's_order": {"agree": 1, "disagree": 0}}, "r²SCAN+rVV10 against rev-vdW-DF2": {"on_each_member's_sign": {"agree": 2, "disagree": 0}, "on_each_pair's_order": {"agree": 1, "disagree": 0}, "mean_difference": 1.27, "mean_absolute_difference_as_percent_of_the_mean_size": 11.0, "mean_absolute_difference_in_changes_between_members_as_percent_of_their_mean_size": 4.3}, "optB88-vdW against rev-vdW-DF2": {"on_each_member's_sign": {"agree": 2, "disagree": 0}, "on_each_pair's_order": {"agree": 1, "disagree": 0}, "mean_difference": 0.15, "mean_absolute_difference_as_percent_of_the_mean_size": 1.3, "mean_absolute_difference_in_changes_between_members_as_percent_of_their_mean_size": 5.1}, "RPBE against rev-vdW-DF2": {"on_each_member's_sign": {"agree": 2, "disagree": 0}, "on_each_pair's_order": {"agree": 1, "disagree": 0}, "mean_difference": 6.44, "mean_absolute_difference_as_percent_of_the_mean_size": 55.7, "mean_absolute_difference_in_changes_between_members_as_percent_of_their_mean_size": 6.8}}}]}